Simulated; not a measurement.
{"subject": "Diffusion of one Co adatom on Ag(111) under 1.5% of biaxial tension", "series": ["Adatoms on Ag(111) under 1.5% of biaxial tension, in which the adatom changes", "Co adatoms on Ag(111), under strain, in which the biaxial strain changes"], "substrate": "The cell has Ag₆₄ and one adatom, in 11.70 × 11.70 Å at 60°, and is 22.6 Å high. It was cut from the fcc crystal (a = 4.077 Å in r²SCAN+rVV10), with close-packed rows along x, and its lowest 32 atoms are held. The clean slab was relaxed in each semilocal method, also from one random shake, which found nothing lower by over 0.02 eV. No other reconstruction was tried, whatever the real face does.", "method": {"r²SCAN+rVV10": "Plane-wave PAW in the DFT code, with a cutoff of 510 eV (the middle of a smooth one), 3 × 3 k-points centred on Γ, Gaussian smearing of 0.15 eV extrapolated to zero, and a dipole correction. Spin is collinear, with a free moment. Each site and saddle is converged to 0.03 eV/Å on DFT's own forces, and each saddle's DFT curvature along its path is negative or nearly zero, unless a doubt says otherwise. Forces had an SCF tolerance of 1e-6 eV an atom, which is looser than the default. Each energy had the default, and the program's search for lower electronic states.", "PBEsol": "Converged in the same way at its own lattice constant (-0.6%), with a cutoff of 420 eV. Its points began at r²SCAN+rVV10's, and it had no search of its own for other sites or paths.", "RPBE": "Converged in the same way at its own lattice constant (+3.3%), with a cutoff of 420 eV. Its points began at r²SCAN+rVV10's, and it had no search of its own for other sites or paths.", "search": "The learned potential PET-OMat-S v1.0.0, corrected to this case's 13 r²SCAN+rVV10 points, proposed the structures. From 6 unlike places it found 2 sites and traced 1 path between sites, and 4 exchanges with one surface atom, of which DFT followed the lowest if it came within about 0.6 eV of the hops. Every energy here is DFT's, but which sites a saddle joins, and the stability of each point in other directions, rest on that corrected potential. An exchange that DFT didn't follow can still end far below the adatom's lowest site.", "left_out": "The energies have no zero-point or thermal part, and no spin–orbit coupling. The cell is neutral, and the surface has no defects but those named."}, "known_errors": ["No measurement on a strained, capped, alloyed or partly covered metal was compared. Against 87 measured barriers on flat faces, mostly of metals, r²SCAN+rVV10's median error is 26% (0.08 eV), more often too high than too low, which misses our mark of 20%. Between cases that share an adatom or a substrate and differ by over 0.1 eV, it has the right order in 169 of 186 pairs, with a mean error of 47% of the mean difference. The measurements have errors too, and those of different laboratories sometimes differ severalfold. On the 67 that all three have, the median errors are 25% in r²SCAN+rVV10, 26% in PBEsol and 19% in RPBE.", "Against 26 measured adsorption energies of metal atoms, nearly all on metals, r²SCAN+rVV10's median error is 26% (0.53 eV; always guessing the measured median gives 15%), and it binds too strongly in 21. That misses our mark of 10%.", "A harder search from other starts, begun on another potential, was made for 24 random cases of this sort. It changed none of 31 barriers by over 0.03 eV, and 2 more had a value in only one of the searches. Rearranged structures are only met by chance, and it met one over 0.1 eV below the usual search's lowest in 1 of those cases. In one its lowest site was 1.6 eV (20%) higher.", "In 15 random cases on flat metals, two more layers with a finer k-mesh and more vacuum changed barriers by a mean of 0.01 eV (2% of their mean size) and at most 0.03 eV, and adsorption energies by a mean of 0.04 eV (1% or less of their mean size) and at most 0.14 eV. In 1 case the larger cell gave no barrier. In one more the two cells' lowest sites were unlike structures, 2.8 eV apart.", "In 11 random cases on flat metals, a wider cell changed barriers by a mean of 0.01 eV (3% of their mean size) and at most 0.07 eV, and adsorption energies by a mean of 0.04 eV (1% of their mean size) and at most 0.11 eV. In one more the two cells' lowest sites were unlike structures, 1.1 eV apart."], "meanings": "An adsorption energy is from the clean slab and the free atom, and is negative where the atom binds. A barrier for hopping is the highest saddle on the lowest route that was found from the adatom's lowest site to a copy of it, less that site's energy. A structure counts as rearranged, and not as a site, if an atom of the slab has left its place, or if the adatom lies over 2 Å below where it would touch the slab from above (by covalent radii).", "energies_eV": {"barrier for hopping, in the easiest direction": {"r²SCAN+rVV10": 0.055, "PBEsol": 0.071, "RPBE": 0.045}, "adsorption energy": {"r²SCAN+rVV10": -2.628, "PBEsol": -2.776, "RPBE": -1.894}}, "agreement_between_methods": ["The barrier for hopping spans 0.026 eV among these 3 methods, or 46% of their mean size.", "The adsorption energy spans 0.882 eV among these 3 methods, or 36% of their mean size.", "They agree on the sign of each energy that more than one of them gives."], "rates_per_second": {"about": "At 25, 100, 250 and 400 °C, for crossing one copy of that saddle from the site that its barrier counts from, by transition-state theory with no tunnelling or recrossing. Every method takes r²SCAN+rVV10's prefactors, which treat the adatom alone, on a held slab, as a quantum harmonic oscillator. The prefactors haven't been checked against measurements, and an error of 0.1 eV in a barrier changes a rate 49-fold at 25 °C and 5.6-fold at 400 °C.", "hopping, in the easiest direction": {"prefactor": "2.1e12, 2.1e12, 2.1e12, 2.1e12 (from vibrations of 2.9, 3.0 and 5.1 THz at the site, and 4.0 and 5.1 THz across the saddle)", "note": "The barrier is under 3 kT from 25 °C in r²SCAN+rVV10, PBEsol and RPBE. The motion is then no longer by separate hops, and the rate is only a scale.", "r²SCAN+rVV10": "2.5e11, 3.9e11, 6.3e11, 8.3e11", "PBEsol": "1.4e11, 2.4e11, 4.4e11, 6.3e11", "RPBE": "3.7e11, 5.3e11, 7.9e11, 9.9e11", "fastest_over_slowest": "2.8, 2.2, 1.8, 1.6"}}, "routes_in_r²SCAN+rVV10": {"barrier for hopping, in the easiest direction": "Routes of this height span the whole plane. On the corrected potential one of them has 2 moves, of 1.7 and 1.7 Å, and advances by (1.5, -2.5) Å."}, "sites_and_saddles_in_r²SCAN+rVV10": {"lowest site": {"place": "an fcc hollow (above no atom of the second layer)", "nearest_neighbours_A": "3 Ag at 2.56", "height_over_the_clean_slab's_outermost_atom_A": 1.86, "most_displaced_atom_of_the_slab": "Ag, by 0.07 Å", "adatom's_Bader_charge_e": 0.2, "adatom's_Hirshfeld_moment_muB": 2.15, "cell's_moment_muB": 2.1, "change_in_the_work_function_eV": -0.25, "atoms_around_the_adatom_A": "Co 0.00 0.00 0.00; Ag 1.52 -0.88 -1.86; Ag 0.00 1.76 -1.86; Ag -1.52 -0.88 -1.86; Ag 2.91 1.68 -1.84; Ag -2.92 1.68 -1.84; Ag 0.00 -3.37 -1.84"}, "saddle of the hop": {"energy_over_the_lowest_site_eV": 0.055, "place": "a bridge", "nearest_neighbours_A": "2 Ag at 2.50, 1 Ag at 2.92, 1 Ag at 2.98", "height_over_the_clean_slab's_outermost_atom_A": 1.82, "most_displaced_atom_of_the_slab": "Ag, by 0.18 Å", "adatom's_Bader_charge_e": 0.2, "adatom's_Hirshfeld_moment_muB": 2.16, "cell's_moment_muB": 2.08, "change_in_the_work_function_eV": -0.23, "adatom's_rough_share_of_the_motion_along_the_path": 0.97, "atoms_around_the_adatom_A": "Co 0.00 0.00 0.00; Ag 0.78 -1.43 -1.89; Ag -0.85 1.39 -1.89; Ag 2.05 1.19 -1.71; Ag -2.11 -1.22 -1.72; Ag 0.69 0.40 -4.13"}, "other site 1": {"energy_over_the_lowest_site_eV": 0.003, "place": "an hcp hollow (above an atom of the second layer)", "nearest_neighbours_A": "3 Ag at 2.56", "height_over_the_clean_slab's_outermost_atom_A": 1.86, "most_displaced_atom_of_the_slab": "Ag, by 0.07 Å", "adatom's_Bader_charge_e": 0.2, "adatom's_Hirshfeld_moment_muB": 2.15, "cell's_moment_muB": 2.09, "change_in_the_work_function_eV": -0.24, "atoms_around_the_adatom_A": "Co 0.00 0.00 0.00; Ag 1.52 0.88 -1.86; Ag 0.00 -1.76 -1.86; Ag -1.52 0.88 -1.86; Ag -2.92 -1.68 -1.84; Ag 0.00 3.37 -1.84; Ag 2.92 -1.68 -1.84; Ag 0.00 0.00 -4.17"}}, "clean_surface": {"work_function_eV": {"r²SCAN+rVV10": 4.48, "PBEsol": 4.55, "RPBE": 4.19}, "top_layer's_d_band_centre_from_the_Fermi_level_eV": {"r²SCAN+rVV10": {"Ag": -4.4}}}, "free_atom": {"moment_muB": {"r²SCAN+rVV10": 3.0, "PBEsol": 3.0, "RPBE": 3.0}}, "run_times": ["r²SCAN+rVV10 relaxation of a bulk metal in the DFT code (1 atoms): 8 s on 8 vCPUs (AMD EPYC).", "r²SCAN+rVV10 relaxation of a clean slab (64 atoms): 350 s on 16 vCPUs (AMD EPYC).", "search for sites and paths on the learned potential PET-OMat-S v1.0.0 (65 atoms): 114 s on 8 vCPUs (AMD EPYC).", "r²SCAN+rVV10 single points that steer the search in the DFT code, 5 runs (65 atoms): 21 to 45 s each on one H100.", "search for sites and paths on the learned potential PET-OMat-S v1.0.0, corrected to the DFT points so far, 3 runs (65 atoms): 75 to 193 s each on 8 vCPUs (AMD EPYC).", "r²SCAN+rVV10 points that settle a minimum, and its search for lower states, in the DFT code, 2 runs (65 atoms): 41 to 50 s each on one H100.", "r²SCAN+rVV10 points that settle a saddle, and its search for lower states, in the DFT code (65 atoms): 70 s on one H100.", "r²SCAN+rVV10 single point of a clean slab, with the search for lower states, in the DFT code (64 atoms): 43 s on one H100.", "r²SCAN+rVV10 states of a free atom in the DFT code (1 atoms): 152 s on 8 vCPUs (AMD EPYC).", "r²SCAN+rVV10 single points for the adatom's vibrations in the DFT code, 2 runs (65 atoms): 62 to 78 s each on one H100.", "PBEsol relaxation of a bulk metal in the DFT code (1 atoms): 8 s on 8 vCPUs (AMD EPYC).", "PBEsol relaxation of a clean slab, 2 runs (64 atoms): 33 to 220 s each on 16 vCPUs (AMD EPYC, AMD EPYC 9755).", "PBEsol single point of a clean slab, with the search for lower states, in the DFT code (64 atoms): 341 s on 16 vCPUs (AMD EPYC 9755).", "PBEsol states of a free atom in the DFT code (1 atoms): 26 s on 8 vCPUs (AMD EPYC).", "PBEsol points that settle a minimum, and its search for lower states, in the DFT code, 2 runs (65 atoms): 25 to 35 s each on one H100.", "PBEsol points that settle a saddle, and its search for lower states, in the DFT code (65 atoms): 44 s on one H100.", "RPBE relaxation of a bulk metal in the DFT code (1 atoms): 8 s on 8 vCPUs (AMD EPYC).", "RPBE relaxation of a clean slab, 2 runs (64 atoms): 32 to 329 s each on 16 vCPUs (AMD EPYC, Intel Xeon 6975P-C).", "RPBE single point of a clean slab, with the search for lower states, in the DFT code (64 atoms): 416 s on 16 vCPUs (Intel Xeon).", "RPBE states of a free atom in the DFT code (1 atoms): 30 s on 8 vCPUs (AMD EPYC).", "RPBE points that settle a minimum, and its search for lower states, in the DFT code, 2 runs (65 atoms): 30 to 43 s each on one H100.", "RPBE points that settle a saddle, and its search for lower states, in the DFT code (65 atoms): 47 s on one H100."]}